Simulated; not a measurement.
{"formula": "Ti10Ga6C", "space_group": "P-31m", "property": "vacancy", "of": {"defect": "Ti vacancy", "site": ["Ti", "2d", "1/3", "2/3", 0.5], "charge": 0}, "method": {"name": "r²SCAN supercell, relaxed in a fixed cell", "program": "dft", "known_error": "In 25 pure metals the vacancy's energy was 0.3 eV from the measured one on average and up to 1.1 eV off; no alloy or metallic compound was checked, and of magnetic compounds only two oxides, whose O vacancies were 0.3 and 0.9 eV too high."}, "notes": ["It is in an antiferromagnetic supercell of 51 atoms that repeats every 9.3 Å.", "In the compound the chemical potential of Ti is at most its element's, and wherever it is lower, the vacancy costs less by as much.", "An element's sites are numbered in the order in which the structure lists them.", "The remaining notes are on the crystal's structure and ground state.", "r²SCAN can give a metal moments that are too large, or that the real one lacks, and can choose the wrong order."], "structure": {"cell": {"a": 7.579, "c": 5.313}, "sites": [["Ti", "2c", "1/3", "2/3", 0], ["Ti", "2d", "1/3", "2/3", 0.5], ["Ti", "6k", 0.2311, 0, 0.2378], ["Ga", "6k", 0.399, 0, 0.7448], ["C", "1a", 0, 0, 0]], "relaxed_in": "r²SCAN", "starting_structure": "a guess, made by putting other elements into another crystal's structure, and relaxing or resizing it with learned potentials"}, "values": {"formation_energy_with_its_atom_put_in_its_element_eV": 2.24, "the_same_with_no_atom_moved_eV": 2.47, "element_as": "ω-Ti (space group P6/mmm, lower in r²SCAN than its usual form)", "change_of_net_moment_muB": 1.2}, "ground_state": {"method": "r²SCAN", "program": "dft", "energy_above_hull_meV_per_atom": 0, "magnetic_order": "antiferromagnetic"}, "notes_on_the_results": {"notes": ["Of the sites that DFT relaxed, the cheapest is Ti2.", "Relaxing moves the nearest atoms: 2 Ti by 0.11 Å inwards; 6 Ga by 0.08 Å inwards.", "A learned potential (PET-OMat) gave DFT its first guesses, and found no other low minimum by pushing the atoms around this vacancy. Also relaxed: Ti1, 0.60 eV higher (its largest move is Ti's 0.19 Å). That comparison is only on the relaxation's coarser k-points. A further site was relaxed only with that potential, which puts Ti3 higher, though it can misrank them."]}, "run_times": {"this_property": ["The learned potential PET-OMat, relaxations of a supercell with a vacancy (50 atoms, 3 defect positions): 39 s on 16 vCPUs (AMD EPYC).", "r²SCAN relaxation in a fixed cell, 3 runs (3×3×3 k-mesh, spin-polarised, 4 steps): from 56 s (51 atoms) to 84 s (50 atoms) on 16 vCPUs (AMD EPYC), summing to 3.5 min.", "r²SCAN single point, 4 runs (spin-polarised): from 47 s (17 atoms, 588 k-points) to 3.0 min (50 atoms, 196 k-points) on 16 vCPUs (AMD EPYC), summing to 5.7 min.", "r²SCAN single point (17 atoms, 81 k-points, spin-polarised): 49 s on 4 vCPUs (AMD EPYC).", "Together these used 2.7 vCPU-hours.", "Its runs, timed or not, include those on the perfect crystal, but not any shared ones behind its element's energy."]}}